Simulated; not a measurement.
{"formula": "GaAs", "space_group": "F-43m", "property": "barrier to an ion's migration", "of": {"ion": "As", "charge": -3, "mechanism": "vacancy", "path": "the easiest"}, "method": {"name": "r²SCAN in a supercell, on paths from nudged elastic bands in the learned potential PET-MAD", "program": "The DFT code, with UPET 0.3.1 and ASE 3.30 for the paths", "known_error": "Ions with a charge of over 2, whose supercells err more, weren't tested against measurements, but plain r²SCAN missed 15 measured barriers of other vacancies by 0.12 eV on average."}, "values": {"barrier_eV": null}, "structure": {"cell": {"a": 5.666}, "sites": [["Ga", "4a", 0, 0, 0], ["As", "4c", 0.25, 0.25, 0.25]], "relaxed_in": "r²SCAN", "starting_structure": "a measured one from the Crystallography Open Database"}, "ground_state": {"method": "r²SCAN", "program": "dft", "energy_above_hull_meV_per_atom": 0, "magnetic_order": "none"}, "notes_on_the_results": {"notes": ["No barrier is given, since with the charge of As as a simple ion, the vacancy's supercell has no gap left, so either that isn't its charge or the supercell is too small.", "The search ran in the learned potential PET-MAD, in a supercell of 54 atoms that repeats every 12.0 Å, with the crystal's lattice held. The vacancy is made by removing As³⁻, against a uniform background charge. A real vacancy may take a lower charge than that.", "Energies are counted from the vacancy's lowest form, and the potential's values, in the same supercell, are in brackets. Those come from structures that the potential relaxed and DFT didn't. The hop calculated in r²SCAN is one of 4.01 Å along ⟨110⟩, with its saddle at 0.82 eV (1.84).", "DFT's steps broke off before they had settled the saddle at 0.82 eV, so that energy is only the last step's, and is no result. For the lowest vacancy, DFT's energy is that of a structure which the potential relaxed and DFT didn't. The potential's own energies, on structures that it relaxed and DFT didn't, give 1.84 eV in this supercell. Taken as they stand, DFT's give a path in all three directions at 0.82 eV. That figure comes from a run that broke down, so it is no result.", "In the supercell the potential has 1.84 eV for the saddle that limits its own easiest path, and on the same structures, with no atom moved, a second potential, PET-OMat, has 1.56 eV.", "The remaining notes are on the crystal's structure and ground state.", "At its size, the gap in r²SCAN is typically 20 to 40% too narrow, by our tests, and can be under half the real one."]}, "run_times": {"this_property": ["The learned potential PET-MAD, relaxations and nudged elastic bands for a vacancy's hops (53 atoms, at least 1 path, minima and saddles relaxed again with 323 atoms): 4.0 min on 16 vCPUs (Intel Xeon).", "The learned potential PET-MAD, finite-difference Hessian to precondition DFT's steps, 2 runs (53 atoms): 47 to 49 s each on 4 vCPUs (AMD EPYC).", "r²SCAN single point, 12 runs (53 atoms, 4 k-points, charged cell): 35 s to 2.2 min each on 4 vCPUs, summing to 11 min.", "Together these used 1.9 vCPU-hours."]}}